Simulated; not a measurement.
{"formula": "C4H8CrO5", "space_group": "C2/c", "property": "band gap", "method": {"name": "HSE06, without phonons or spin–orbit coupling", "program": "dft", "known_error": "In our tests on 44 magnetic insulators of 3d metals, HSE06 missed the measured gap, mostly an edge of absorption, by 0.7 eV on average, and was usually too wide."}, "notes": ["Excitations within a partly filled d shell can absorb light far below this gap.", "Coordinates of k are in the reciprocal axes of the conventional cell.", "The remaining notes are on the crystal's structure and ground state.", "r²SCAN+U+rVV10 can choose the wrong magnetic order, or give one to a crystal that really has none."], "values": {"band_gap_eV": 4.24, "gap_type": "indirect, but nearly direct", "valence_top_at": "zone-boundary point k = (1, 0, 0)", "conduction_bottom_at": "zone-boundary point k = (0.5, 0.5, 0)", "least_direct_gap_eV": 4.25, "least_direct_gap_at": "zone-boundary point k = (0.5, 0.5, 0)", "sizes_of_the_largest_moments_within_atomic_spheres_μB": {"Cr": 2.92}}, "structure": {"cell": {"a": 12.997, "b": 8.464, "c": 13.682, "beta": 116.8}, "sites": [["Cr", "8f", 0.0477, 0.0814, 0.4564], ["H", "8f", 0.061, 0.4916, 0.4177], ["H", "8f", 0.0953, 0.3936, 0.8259], ["H", "8f", 0.1195, 0.157, 0.3005], ["H", "8f", 0.1416, 0.3926, 0.2068], ["H", "8f", 0.1799, 0.4281, 0.6625], ["H", "8f", 0.1914, 0.2856, 0.3854], ["H", "8f", 0.1988, 0.4203, 0.9622], ["H", "8f", 0.2413, 0.3935, 0.1504], ["C", "8f", 0.0681, 0.2579, 0.9435], ["C", "8f", 0.1065, 0.4054, 0.9095], ["C", "8f", 0.1878, 0.0214, 0.688], ["C", "8f", 0.2113, 0.4577, 0.2021], ["O", "8f", 0.0096, 0.2717, 0.9962], ["O", "8f", 0.098, 0.1263, 0.9195], ["O", "8f", 0.1042, 0.0627, 0.1819], ["O", "8f", 0.1276, 0.212, 0.3667], ["O", "8f", 0.1876, 0.0899, 0.6054]], "relaxed_in": "r²SCAN+U+rVV10 (U = 1 eV on Cr)", "starting_structure": "a measured one from the Crystallography Open Database"}, "ground_state": {"method": "r²SCAN+U+rVV10", "program": "dft", "energy_above_hull_meV_per_atom": 135, "band_gap_eV": 2.99, "magnetic_order": "antiferromagnetic"}, "run_times": {"this_property": ["HSE06 single point with band energies (72 atoms, 15 k-points, bands at 5 k-points, spin-polarised): 1.8 min on 32 vCPUs (Intel Xeon)."]}}